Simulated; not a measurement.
{"formula": "PbGaIO6", "space_group": "P312", "property": "band gap", "method": {"name": "HSE06, without phonons or spin–orbit coupling, but for the values that name the coupling", "program": "dft", "known_error": "In our tests on 31 oxides and halides of Zn, Cd, Ga, In, Ge, Sn or Sb, HSE06's gap was nearly always narrower than the measured one, by 0.55 eV on average."}, "notes": ["HSE06's band edges were sought on its k-mesh, at points where the ground state's bands lie at or near their edges, and where its own levels pointed to a narrower gap. So a place that symmetry doesn't fix is usually taken from those bands, and is only rough.", "The change that spin–orbit coupling makes to the gap is from HSE06 made self-consistent with it.", "In our tests on five halides of Tl or Pb, HSE06's gap with the coupling was 0.4 to 1.0 eV narrower than the measured one.", "Coordinates of k are in the reciprocal axes of the conventional cell."], "values": {"band_gap_eV": 3.14, "gap_type": "indirect", "valence_top_at": "near k = (0.67, −0.33, 0.17)", "conduction_bottom_at": "A", "least_direct_gap_eV": 3.52, "least_direct_gap_at": "A", "band_gap_with_spin_orbit_eV": 3.03, "least_direct_gap_with_spin_orbit_eV": 3.34}, "structure": {"cell": {"a": 5.153, "c": 5.437}, "sites": [["Pb", "1a", 0, 0, 0], ["Ga", "1d", "1/3", "2/3", 0.5], ["I", "1f", "2/3", "1/3", 0.5], ["O", "6l", 0.3861, 0.0137, 0.6976]], "relaxed_in": "r²SCAN", "starting_structure": "a calculated one from the Alexandria database"}, "ground_state": {"method": "r²SCAN", "program": "dft", "energy_above_hull_meV_per_atom": 0, "band_gap_eV": 2.32, "band_gap_with_spin_orbit_eV": 2.23, "magnetic_order": "none"}, "run_times": {"this_property": ["HSE06 single point with band energies, 2 runs (9 atoms): 23 s (48 k-points, bands at 2 k-points) and 41 s (81 k-points, bands at 6 k-points) on 16 vCPUs (Intel Xeon).", "HSE06+SOC single point with band energies (9 atoms, 48 k-points, bands at 2 k-points): 65 s on 16 vCPUs (AMD EPYC).", "Together these used 34 vCPU-minutes."]}}